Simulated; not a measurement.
{"formula": "BaY2Si3O10", "space_group": "P2_1/m", "property": "effective masses", "method": {"name": "r²SCAN without spin–orbit coupling or phonons, as the bare bands' conductivity masses, averaged over each edge's carriers at 300 K", "program": "The DFT code and BoltzTraP2 26.3.1", "known_error": "We have no test on bands as narrow as its holes', whose masses depend strongly on the functional, and whose real carriers often hop as small polarons, while in our tests the electrons' masses of 12 semiconductors were 8% off HSE06's."}, "notes": ["A carrier's mass is the harmonic mean over directions.", "The distance to the next band is the least at one k-point, among the states within 0.1 eV of the edge.", "Coordinates of k are in the reciprocal axes of the conventional cell.", "The remaining notes are on the crystal's structure and ground state.", "The gap in r²SCAN is typically 20 to 30% too narrow, by our tests."], "values": {"electron_mass_mₑ": 0.49, "electron_masses_by_direction_mₑ": {"at 35° from the normal to the bc plane": 0.44, "at 35° from c": 0.51, "along b": 0.52}, "electron_density_of_states_mass_mₑ": 0.48, "effective_density_of_conduction_states_at_300_K_per_cm3": 8.3e+18, "conduction_bottom_at": "Γ", "distance_to_the_next_conduction_band_eV": 0.44, "hole_mass_mₑ": 6.6, "hole_masses_by_direction_mₑ": {"along b": 4.5, "at 13° from c": 6.4, "at 13° from the normal to the bc plane": 13}, "hole_density_of_states_mass_mₑ": 8.6, "effective_density_of_valence_states_at_300_K_per_cm3": 6.3e+20, "valence_top_at": "zone-boundary point k = (0, 0, 0.5)", "distance_to_the_next_valence_band_eV": 0.0}, "structure": {"cell": {"a": 5.414, "b": 12.2, "c": 6.867, "beta": 106.5}, "sites": [["Ba", "2e", 0.2381, 0.25, 0.4827], ["Y", "4f", 0.1581, 0.599, 0.1842], ["Si", "2e", 0.418, 0.25, 0.0119], ["Si", "4f", 0.3045, 0.5615, 0.7135], ["O", "2e", 0.1249, 0.25, 0.8656], ["O", "2e", 0.6281, 0.25, 0.8858], ["O", "4f", 0.1032, 0.5506, 0.8514], ["O", "4f", 0.1637, 0.6229, 0.5033], ["O", "4f", 0.4326, 0.0547, 0.6903], ["O", "4f", 0.4523, 0.1428, 0.1613]], "relaxed_in": "r²SCAN", "starting_structure": "a measured one from the Crystallography Open Database"}, "ground_state": {"method": "r²SCAN", "program": "dft", "energy_above_hull_meV_per_atom": 0, "magnetic_order": "none"}, "run_times": {"this_property": ["r²SCAN single point with band energies, 5 runs (32 atoms, 24 k-points): from 15 s (bands at 44 k-points) to 44 s (bands at 256 k-points) on 16 vCPUs (AMD EPYC), summing to 2.8 min.", "r²SCAN single point with band energies (32 atoms, 24 k-points, bands at 1 k-point): 16 s on 4 vCPUs (AMD EPYC).", "BoltzTraP2, band interpolation and Boltzmann transport (32 atoms, 9 bands, 516 irreducible k-points): 6 s on 4 vCPUs (AMD EPYC).", "Together these used 46 vCPU-minutes."]}}